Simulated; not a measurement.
{"formula": "CsZnScS3", "space_group": "Cmcm", "property": "refractive index and optical absorption", "method": {"name": "r²SCAN+rVV10 by independent particles, moved to HSE06's gap, without excitons, local fields, phonons or spin–orbit coupling", "program": "dft", "known_error": "In our tests on 54 crystals with direct gaps over 1.2 eV, it missed the refractive index measured below the gap by 3% on average, while Abbe numbers were about a quarter too high, and absorption near the edge was often only half the measured."}, "notes": ["The onsets share the error of HSE06's gap. In our tests on 150 semiconductors to which it gave 1 to 4 eV, HSE06 missed the measured gap by 0.3 eV on average, and was up to about 1 eV too narrow in ionic ones.", "The remaining notes are on the crystal's structure and ground state.", "The gap in r²SCAN+rVV10 is typically 20 to 30% too narrow, by our tests."], "structure": {"cell": {"a": 3.83, "b": 15.29, "c": 10.073}, "sites": [["Cs", "4c", 0, 0.2593, 0.25], ["Zn", "4c", 0, 0.5396, 0.25], ["Sc", "4a", 0, 0, 0], ["S", "4c", 0, 0.949, 0.25], ["S", "8f", 0, 0.3888, 0.5507]], "relaxed_in": "r²SCAN+rVV10", "starting_structure": "a calculated one, made by putting other elements into a structure from the Materials Project or the Crystallography Open Database and relaxing it with the learned potential PET-OMat"}, "values": {"refractive_index_at_long_wavelengths": 2.25, "electronic_permittivity": 5.05, "refractive_index_at_589_nm": 2.36, "refractive_index_at_589_nm_by_polarisation": {"along a": 2.41, "along b": 2.25, "along c": 2.41}, "birefringence_at_long_wavelengths": 0.126, "birefringence_at_589_nm": 0.164, "abbe_number": 14, "onset_of_direct_absorption_at_1_per_μm_eV": 3.24, "onset_above_band_gap_eV": 0.06, "onset_of_direct_absorption_at_10_per_μm_eV": 3.74, "direct_absorption_at_589_nm_per_μm": 0, "efficiency_of_an_ideal_solar_cell_0.5_μm_thick_by_direct_absorption_percent": 2.5}, "ground_state": {"method": "r²SCAN+rVV10", "program": "dft", "energy_above_hull_meV_per_atom": 0, "magnetic_order": "none"}, "notes_on_the_results": {"notes": ["Every transition is moved up by 0.75 eV, which makes the least direct gap 3.24 eV, as in HSE06. The band gap in HSE06 is 3.18 eV, and without phonons nothing is absorbed between the two.", "The transition across r²SCAN+rVV10's least direct gap, at Γ, is weak: its Kane energy 2|p|²/m is 0.52 eV, as a mean over polarisations (1.6 along a, 0.00 along b and 0.00 along c). The first transition at that point whose mean Kane energy is 1 eV or more lies 0.63 eV higher.", "Some polarisation reaches 1 per μm at 3.24 eV, and at 3.59 eV all of them do, a spread of 0.35 eV. By axis, it is first reached at 3.24 eV along a, 3.48 eV along b and 3.59 eV along c.", "Up to 10 eV, the mean ε₂, smoothed by 0.1 eV, has peaks of 6.0 at 4.7 eV, 6.3 at 5.5 eV and 7.0 at 7.0 eV.", "Sunlight (AM1.5G) offers 1.1 mA/cm² above the band gap of 3.18 eV, of which a film 500 nm thick on a mirror, with no reflection at its front, absorbs 0.9 by direct transitions. With only the radiative loss of a perfect absorber with that gap, a film's efficiency would be 2.5%."]}, "run_times": {"this_property": ["HSE06 single point with band energies (12 atoms, 48 k-points, bands at 2 k-points): 27 s on 16 vCPUs (Intel Xeon).", "r²SCAN+rVV10 single point with independent-particle optics (12 atoms, 81 k-points, 115 bands, k·p interpolation between the k-points): 2.5 min on 4 vCPUs (Intel Xeon).", "r²SCAN+rVV10 single point with independent-particle optics (12 atoms, 81 k-points, 1 k-point for the optics, 32 empty bands): 30 s on 4 vCPUs (AMD EPYC).", "Together these used 19 vCPU-minutes."]}}